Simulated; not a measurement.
{"material": "monolayer MoS₂ on Ru(0001)", "family": "contacts to monolayer semiconductors", "design": {"channel": "MoS2", "contact": "Ru", "face": null}, "system": "monolayer MoS₂ on Ru(0001)", "channel": "MoS₂", "contact": "Ru", "contact_structure": "hcp", "contact_face": "(0001)", "method": "One unstrained sheet on a slab of the contact, relaxed in r²SCAN+rVV10 by our DFT code, with 0.1 eV of Gaussian smearing, from a structure that the learned potential PET-MAD had chosen and relaxed. The free sheet's HSE06 band edges, with spin–orbit shifts from r²SCAN in VASP, are placed by the electrostatic potential at the sheet's innermost atoms. The values are the cells' weighted mean.", "check_against_measurements": {"summary": "Against published spectra of 18 monolayers on clean conductors (such as those of Bruix et al.), hole barriers were 0.20 eV off (root mean square, and 0.64 at worst), and the change from one channel to another 0.13 eV off, while three monolayer transistors' electron barriers (Xing et al. and Liu et al.) were 0.16 to 0.63 eV under the calculated ones. The change from one contact to another is much less sure: in those spectra it was 0.23 eV off, no better than predicting no change (0.20), and in devices, mostly of thicker flakes that were calculated as one sheet, it was 0.34 eV off against 0.42, a gain that rests on one laboratory's series, with only 5 of 14 large calculated changes measured at half their size or more. One more measured contact gave no result, as its relaxation didn't settle. A later comparison, with one spectrum each of MoSSe, WSSe, PtTe₂, phosphorene, arsenene and PbI₂ (such as that of Sakano et al.), was worse: their hole barriers were 0.38 eV off (0.73 for phosphorene), and a change of channel 0.41 eV, against 0.73 for predicting none. Beyond those, only the dichalcogenides of Mo and W, PtSe₂, InSe and GaSe were compared. The other properties, the metallic compounds and most of the other contacts weren't.", "properties": {"electron barrier": {"bar": "missed, with an error of 0.23 eV in a change of contact in spectra, against 0.20 for predicting no change, though it met the bar in devices and, over all the spectra, for a change of channel", "least_change_taken_as_resolved": "0.45 eV"}, "hole barrier": {"bar": "missed, with an error of 0.23 eV in a change of contact in spectra, against 0.20 for predicting no change, though it met the bar in devices and, over all the spectra, for a change of channel", "least_change_taken_as_resolved": "0.45 eV"}}, "failed": {"a barrier's change between two contacts, against spectra": "an error in a change of 0.23 eV, against a bar of 0.40 and 0.20 for predicting no change, though it beat that against devices"}}, "limits": "This is an ideal, clean and static contact to an undoped sheet, unlike a metal that is evaporated straight onto one. The free sheet's edges are moved rigidly, which leaves out the contact's screening of the gap and the mixing of their states. Barriers read from transistors can be far lower. Only pure Fe, Co and Ni have spin, and no charge density wave is looked for. The sheet can shift one thin slab's work function by up to about 0.3 eV.", "caution": "Some of these results are doubtful; see the notes after them.", "definitions": "The electron barrier is the sheet's conduction edge less the Fermi level, and the hole barrier the Fermi level less its valence edge. The spacing is between the two facing planes of atoms. The work of separation parts the two without letting either relax.", "free_sheet": {"structure": "2H", "lattice_A": [3.172, 3.172], "ionisation_energy_eV": 6.305, "electron_affinity_eV": 4.228}, "values": {"electron_barrier_eV": 0.649, "hole_barrier_eV": 1.429, "work_function_of_slab_underside_eV": 5.073, "vacuum_level_change_on_adding_sheet_eV": -0.248, "rigid_work_of_separation_J_per_m2": 1.749, "spacing_between_outer_planes_A": 2.259}, "cells": [{"contact_thickness": "5 planes", "contact_strains": [0.0189, 0.0189], "area_A2": 26.15, "weight": 0.5, "values": {"electron_barrier_eV": 0.661, "hole_barrier_eV": 1.416, "work_function_of_slab_underside_eV": 5.074, "vacuum_level_change_on_adding_sheet_eV": -0.244, "rigid_work_of_separation_J_per_m2": 1.799, "spacing_between_outer_planes_A": 2.249}, "largest_force_eV_per_A": 0.01, "structure_from_learned_potential": {"cell_A": [[0.0, 5.495, 0.0], [-4.758, -2.747, 0.0], [0.0, 0.0, 27.792]], "symbols": ["Mo", "S", "S", "Mo", "S", "S", "Mo", "S", "S", "Ru", "Ru", "Ru", "Ru", "Ru", "Ru", "Ru", "Ru", "Ru", "Ru", "Ru", "Ru", "Ru", "Ru", "Ru", "Ru", "Ru", "Ru", "Ru", "Ru"], "positions_A": [[-6.35, 2.75, 19.253], [-6.323, 4.597, 20.792], [-6.415, 4.539, 17.647], [-3.176, 2.75, 19.253], [-3.203, 4.596, 20.792], [-3.106, 4.544, 17.646], [-4.763, 5.497, 19.19], [-4.762, 7.299, 20.792], [-4.764, 7.409, 17.648], [0.002, 2.747, 15.334], [-2.327, 1.408, 15.361], [0.005, -0.061, 15.36], [-2.433, -1.347, 15.36], [-3.965, -1.374, 13.314], [-1.586, 0.0, 13.314], [-3.965, 1.374, 13.314], [-1.586, 2.747, 13.314], [0.0, 2.747, 11.175], [-2.379, 1.374, 11.175], [0.0, 0.0, 11.175], [-2.379, -1.374, 11.175], [-3.965, -1.374, 9.038], [-1.586, 0.0, 9.038], [-3.965, 1.374, 9.038], [-1.586, 2.747, 9.038], [0.0, 2.747, 7.0], [-2.379, 1.374, 7.0], [0.0, 0.0, 7.0], [-2.379, -1.374, 7.0]]}, "structure_after_dft": {"cell_A": [[0.0, 5.495, 0.0], [-4.758, -2.747, 0.0], [0.0, 0.0, 27.792]], "symbols": ["Mo", "S", "S", "Mo", "S", "S", "Mo", "S", "S", "Ru", "Ru", "Ru", "Ru", "Ru", "Ru", "Ru", "Ru", "Ru", "Ru", "Ru", "Ru", "Ru", "Ru", "Ru", "Ru", "Ru", "Ru", "Ru", "Ru"], "positions_A": [[-6.347, 2.747, 19.216], [-6.32, 4.594, 20.735], [-6.419, 4.53, 17.598], [-3.175, 2.747, 19.214], [-3.203, 4.594, 20.734], [-3.098, 4.54, 17.598], [-4.761, 5.494, 19.117], [-4.761, 7.294, 20.735], [-4.767, 7.412, 17.598], [0.0, 2.747, 15.321], [-2.319, 1.432, 15.358], [0.02, -0.081, 15.358], [-2.46, -1.35, 15.358], [-3.965, -1.374, 13.307], [-1.586, 0.0, 13.307], [-3.965, 1.374, 13.307], [-1.586, 2.747, 13.307], [0.0, 2.747, 11.184], [-2.379, 1.374, 11.184], [0.0, 0.0, 11.184], [-2.379, -1.374, 11.184], [-3.965, -1.374, 9.067], [-1.586, 0.0, 9.067], [-3.965, 1.374, 9.067], [-1.586, 2.747, 9.067], [0.0, 2.747, 7.045], [-2.379, 1.374, 7.045], [0.0, 0.0, 7.045], [-2.379, -1.374, 7.045]]}}, {"contact_thickness": "6 planes", "contact_strains": [0.0189, 0.0189], "area_A2": 26.15, "weight": 0.5, "values": {"electron_barrier_eV": 0.637, "hole_barrier_eV": 1.441, "work_function_of_slab_underside_eV": 5.071, "vacuum_level_change_on_adding_sheet_eV": -0.252, "rigid_work_of_separation_J_per_m2": 1.698, "spacing_between_outer_planes_A": 2.268}, "largest_force_eV_per_A": 0.008, "structure_from_learned_potential": {"cell_A": [[0.0, 5.495, 0.0], [-4.758, -2.747, 0.0], [0.0, 0.0, 29.912]], "symbols": ["Mo", "S", "S", "Mo", "S", "S", "Mo", "S", "S", "Ru", "Ru", "Ru", "Ru", "Ru", "Ru", "Ru", "Ru", "Ru", "Ru", "Ru", "Ru", "Ru", "Ru", "Ru", "Ru", "Ru", "Ru", "Ru", "Ru", "Ru", "Ru", "Ru", "Ru"], "positions_A": [[-6.35, 2.751, 21.372], [-6.323, 4.598, 22.912], [-6.415, 4.54, 19.767], [-3.176, 2.75, 21.372], [-3.203, 4.596, 22.912], [-3.106, 4.545, 19.765], [-4.763, 5.498, 21.31], [-4.762, 7.3, 22.911], [-4.764, 7.409, 19.767], [0.002, 2.747, 17.452], [-2.327, 1.408, 17.479], [0.006, -0.061, 17.479], [-2.433, -1.348, 17.479], [-3.965, -1.374, 15.434], [-1.586, 0.0, 15.434], [-3.965, 1.374, 15.434], [-1.586, 2.747, 15.434], [0.0, 2.747, 13.285], [-2.379, 1.374, 13.285], [0.0, 0.0, 13.285], [-2.379, -1.374, 13.285], [-3.965, -1.374, 11.182], [-1.586, 0.0, 11.182], [-3.965, 1.374, 11.182], [-1.586, 2.747, 11.182], [0.0, 2.747, 9.036], [-2.379, 1.374, 9.036], [0.0, 0.0, 9.036], [-2.379, -1.374, 9.036], [-3.965, -1.374, 7.0], [-1.586, 0.0, 7.0], [-3.965, 1.374, 7.0], [-1.586, 2.747, 7.0]]}, "structure_after_dft": {"cell_A": [[0.0, 5.495, 0.0], [-4.758, -2.747, 0.0], [0.0, 0.0, 29.912]], "symbols": ["Mo", "S", "S", "Mo", "S", "S", "Mo", "S", "S", "Ru", "Ru", "Ru", "Ru", "Ru", "Ru", "Ru", "Ru", "Ru", "Ru", "Ru", "Ru", "Ru", "Ru", "Ru", "Ru", "Ru", "Ru", "Ru", "Ru", "Ru", "Ru", "Ru", "Ru"], "positions_A": [[-6.347, 2.748, 21.329], [-6.324, 4.596, 22.85], [-6.413, 4.532, 19.712], [-3.174, 2.748, 21.321], [-3.2, 4.592, 22.85], [-3.1, 4.546, 19.711], [-4.761, 5.496, 21.239], [-4.758, 7.299, 22.85], [-4.769, 7.408, 19.712], [0.0, 2.747, 17.419], [-2.326, 1.426, 17.451], [0.019, -0.073, 17.451], [-2.452, -1.354, 17.451], [-3.965, -1.374, 15.414], [-1.586, 0.0, 15.414], [-3.965, 1.374, 15.414], [-1.586, 2.747, 15.414], [0.0, 2.747, 13.306], [-2.379, 1.374, 13.306], [0.0, 0.0, 13.306], [-2.379, -1.374, 13.306], [-3.965, -1.374, 11.185], [-1.586, 0.0, 11.185], [-3.965, 1.374, 11.185], [-1.586, 2.747, 11.185], [0.0, 2.747, 9.072], [-2.379, 1.374, 9.072], [0.0, 0.0, 9.072], [-2.379, -1.374, 9.072], [-3.965, -1.374, 7.058], [-1.586, 0.0, 7.058], [-3.965, 1.374, 7.058], [-1.586, 2.747, 7.058]]}}], "notes_on_the_results": {"notes": ["the sheet is chemically bound, by over 1 J/m², so mixed states may lie in its gap, and the barriers only say where the free sheet's edges would lie"]}, "run_times": ["starting structure from the learned potential PET-MAD, 2 runs (29 to 33 atoms): 37 to 46 s each on 16 vCPUs (AMD EPYC).", "r²SCAN+rVV10 relaxation in our DFT code, 2 runs (29 to 33 atoms): 70 to 194 s each on 16 vCPUs (AMD EPYC, Intel Xeon).", "r²SCAN+rVV10 single point in our DFT code, 2 runs (29 to 33 atoms): 97 to 148 s each on 16 vCPUs (AMD EPYC, Intel Xeon).", "r²SCAN+rVV10 single points on the whole and its two parts in our DFT code, 2 runs (29 to 33 atoms): 68 to 69 s each on 16 vCPUs (AMD EPYC)."]}